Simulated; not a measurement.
{"formula": "In2SnSb3", "space_group": "Cc", "property": "Bader charges", "method": {"name": "r²SCAN+rVV10, with Bader's analysis of the density", "program": "our DFT code", "known_error": "In our tests on over 100 crystals, our DFT code's and VASP's mean charges of an element differed by 0.01 e in the median, and by about 0.3 e at most, in perchlorates, where our DFT code's match a calculation with all the electrons."}, "notes": ["Sites are numbered by element in the order of the structure's list, and are given only where an element's atoms differ by 0.05 e or more.", "A Bader charge is not an oxidation state: in a salt it's usually smaller, and in an alloy it also counts how the atoms share the space.", "Our own script averages the atoms' charges, and gives any maximum of the density on a bond between two like atoms of a non-metal or metalloid to those atoms.", "Electrons between the atoms, as in an electride, count as an atom's unless the density has a maximum there.", "The values leave out spin–orbit coupling."], "values": {"mean_charges_e": {"In": 0.5, "Sn": 0.38, "Sb": -0.46}, "charges_of_unlike_sites_e": {"Sb1": -0.42, "Sb2": -0.48, "Sb3": -0.48}, "mean_basin_volumes_Å3": {"In": 28.4, "Sn": 32.3, "Sb": 41.7}}, "structure": {"cell": {"a": 7.862, "b": 13.83, "c": 8.484, "beta": 111.82}, "sites": [["In", "4a", 0, 0.0761, 0], ["In", "4a", 0.0091, 0.2526, 0.5049], ["Sn", "4a", -0.0073, 0.4052, 0.9844], ["Sb", "4a", 0.3892, 0.0759, 0.1161], ["Sb", "4a", 0.3956, 0.2597, 0.6456], ["Sb", "4a", 0.3841, 0.4114, 0.1364]], "relaxed_in": "r²SCAN+rVV10", "starting_structure": "a calculated one from the Alexandria database"}, "ground_state": {"method": "r²SCAN+rVV10", "program": "our DFT code", "energy_above_hull_meV_per_atom": 107, "magnetic_order": "none"}, "run_times": {"this_property": ["Our DFT code, r²SCAN+rVV10 single point with Bader charges (12 atoms, 240 k-points): 46 s on 16 vCPUs (Intel Xeon)."]}}